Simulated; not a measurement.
{"series": "Atoms on a site of As, in monolayer arsenene", "what_changes": "what is put in", "about": "These values are gathered from the members' own records, and the series may have further members that aren't given here. A pair of members is compared in the methods that have both. The methods disagree on it if two put it in opposite orders, each by more than any stated margin, and it's otherwise too close to tell if one is within that margin. Signs are counted likewise. A percentage is null where the mean size is within the margin. Agreement between methods doesn't show that they're right.", "quantities": [{"quantity": "the neutral defect's formation energy, with every element from its own phase, in eV", "methods_and_checks": ["Plane-wave DFT, of single defects or pairs in free-standing monolayers, in cells of 72 to 252 sites at Γ, with no spin–orbit coupling. Each charge's lowest shape and spin was searched for, and charged cells are corrected to a lone defect. HSE06, r²SCAN+rVV10 and rev-vdW-DF2 are relaxed on their own lattices. The screened hybrid, whose exact exchange follows the sheet's screening, is a single point on HSE06's structure. X_Y is X on a site of Y, v a vacancy, ad an adatom and i an interstitial. The levels missed their lab check, by about 15% of the gap against 12 that were measured on substrates, and ordered those no better than chance. HSE06's type of doping was right in 24 of 26 cases. No formation energy was checked against a measurement."], "members": [{"member": "v_As", "note": "The defect overlaps its images, so this value depends on the cell's size. In r²SCAN+rVV10 it moves by +0.25 eV from Γ to the zone's boundary.", "HSE06": 2.17, "r²SCAN+rVV10": 2.01, "rev-vdW-DF2": 1.78}, {"member": "H_As", "note": "The defect overlaps its images, so this value depends on the cell's size. In r²SCAN+rVV10 it moves by +0.25 eV from Γ to the zone's boundary.", "HSE06": 1.68, "r²SCAN+rVV10": 1.54, "rev-vdW-DF2": 1.35}, {"member": "B_As", "HSE06": 1.41, "r²SCAN+rVV10": 1.32, "rev-vdW-DF2": 1.37}, {"member": "C_As", "HSE06": 3.13, "r²SCAN+rVV10": 2.96, "rev-vdW-DF2": 2.93}, {"member": "N_As", "HSE06": 2.03, "r²SCAN+rVV10": 1.73, "rev-vdW-DF2": 1.58}, {"member": "O_As", "note": "The defect overlaps its images, so this value depends on the cell's size. In r²SCAN+rVV10 it moves by +0.15 eV from Γ to the zone's boundary.", "HSE06": -0.06, "r²SCAN+rVV10": -0.34, "rev-vdW-DF2": -0.47}, {"member": "F_As", "note": "The defect overlaps its images, so this value depends on the cell's size. In r²SCAN+rVV10 it moves by +0.26 eV from Γ to the zone's boundary. At the charge 0 the same atoms were 0.1 eV lower as another defect, in HSE06, which isn't counted.", "HSE06": -0.93, "r²SCAN+rVV10": -1.22, "rev-vdW-DF2": -1.37}, {"member": "Si_As", "HSE06": 1.13, "r²SCAN+rVV10": 1.08, "rev-vdW-DF2": 1.07}, {"member": "P_As", "HSE06": 0.13, "r²SCAN+rVV10": 0.11, "rev-vdW-DF2": 0.08}, {"member": "S_As", "HSE06": 0.75, "r²SCAN+rVV10": 0.67, "rev-vdW-DF2": 0.61}, {"member": "Cl_As", "note": "The defect overlaps its images, so this value depends on the cell's size. In r²SCAN+rVV10 it moves by +0.25 eV from Γ to the zone's boundary. At the charge 0 the same atoms were 0.1 eV lower as another defect, in HSE06, which isn't counted.", "HSE06": 0.71, "r²SCAN+rVV10": 0.37, "rev-vdW-DF2": 0.17}, {"member": "Ge_As", "HSE06": 1.02, "r²SCAN+rVV10": 0.99, "rev-vdW-DF2": 0.91}, {"member": "Se_As", "HSE06": 0.74, "r²SCAN+rVV10": 0.72, "rev-vdW-DF2": 0.69}, {"member": "Br_As", "note": "The defect overlaps its images, so this value depends on the cell's size. In r²SCAN+rVV10 it moves by +0.25 eV from Γ to the zone's boundary.", "HSE06": 0.98, "r²SCAN+rVV10": 0.91, "rev-vdW-DF2": 0.69}, {"member": "Sn_As", "note": "The defect bends or strains the whole cell, so its energies depend on the cell's size, and a substrate would change them.", "HSE06": 1.11, "r²SCAN+rVV10": 1.07, "rev-vdW-DF2": 0.99}, {"member": "Sb_As", "HSE06": 0.19, "r²SCAN+rVV10": 0.19, "rev-vdW-DF2": 0.16}, {"member": "Te_As", "HSE06": 1.03, "r²SCAN+rVV10": 1.03, "rev-vdW-DF2": 0.98}, {"member": "I_As", "note": "The defect overlaps its images, so this value depends on the cell's size. In r²SCAN+rVV10 it moves by +0.25 eV from Γ to the zone's boundary. The defect bends or strains the whole cell, so its energies depend on the cell's size, and a substrate would change them.", "HSE06": 1.36, "r²SCAN+rVV10": 1.31, "rev-vdW-DF2": 1.06}, {"member": "Au_As", "note": "The defect overlaps its images, so this value depends on the cell's size. In r²SCAN+rVV10 it moves by +0.29 eV from Γ to the zone's boundary. The defect bends or strains the whole cell, so its energies depend on the cell's size, and a substrate would change them.", "HSE06": 1.47, "r²SCAN+rVV10": 1.56, "rev-vdW-DF2": 1.25}], "agreement": {"margin": 0.1, "all methods": {"on_each_member's_sign": {"agree": 17, "disagree": 0, "too_close_to_tell": 2}, "on_each_pair's_order": {"agree": 148, "disagree": 1, "too_close_to_tell": 22}}, "r²SCAN+rVV10 against HSE06": {"on_each_member's_sign": {"agree": 18, "disagree": 0, "too_close_to_tell": 1}, "on_each_pair's_order": {"agree": 156, "disagree": 0, "too_close_to_tell": 15}, "mean_difference": -0.107, "mean_absolute_difference_as_percent_of_the_mean_size": 10.1, "mean_absolute_difference_in_changes_between_members_as_percent_of_their_mean_size": 13.5}, "rev-vdW-DF2 against HSE06": {"on_each_member's_sign": {"agree": 17, "disagree": 0, "too_close_to_tell": 2}, "on_each_pair's_order": {"agree": 149, "disagree": 0, "too_close_to_tell": 22}, "mean_difference": -0.222, "mean_absolute_difference_as_percent_of_the_mean_size": 19.2, "mean_absolute_difference_in_changes_between_members_as_percent_of_their_mean_size": 19.4}}}, {"quantity": "the (+1/0) level, in eV above the middle of each method's own gap", "methods_and_checks": ["Plane-wave DFT, of single defects or pairs in free-standing monolayers, in cells of 72 to 252 sites at Γ, with no spin–orbit coupling. Each charge's lowest shape and spin was searched for, and charged cells are corrected to a lone defect. HSE06, r²SCAN+rVV10 and rev-vdW-DF2 are relaxed on their own lattices. The screened hybrid, whose exact exchange follows the sheet's screening, is a single point on HSE06's structure. X_Y is X on a site of Y, v a vacancy, ad an adatom and i an interstitial. The levels missed their lab check, by about 15% of the gap against 12 that were measured on substrates, and ordered those no better than chance. HSE06's type of doping was right in 24 of 26 cases. No formation energy was checked against a measurement."], "members": [{"member": "v_As", "note": "HSE06's gap is 2.27 eV. The defect overlaps its images, so this value depends on the cell's size. In r²SCAN+rVV10 it moves by -0.22 eV from Γ to the zone's boundary.", "HSE06": -0.97, "screened hybrid": -1.03, "r²SCAN+rVV10": -0.89, "rev-vdW-DF2": -0.68}, {"member": "H_As", "note": "HSE06's gap is 2.27 eV. The defect overlaps its images, so this value depends on the cell's size. In r²SCAN+rVV10 it moves by -0.16 eV from Γ to the zone's boundary.", "HSE06": -1.29, "screened hybrid": -1.31, "r²SCAN+rVV10": -1.21, "rev-vdW-DF2": -1.08}, {"member": "B_As", "note": "No such level was found in or near the gap."}, {"member": "C_As", "note": "HSE06's gap is 2.27 eV.", "HSE06": -1.01, "screened hybrid": -1.06, "r²SCAN+rVV10": -1.01, "rev-vdW-DF2": -0.88}, {"member": "N_As", "note": "HSE06's gap is 2.27 eV.", "HSE06": -1.48, "screened hybrid": -1.48, "r²SCAN+rVV10": -1.44}, {"member": "O_As", "note": "HSE06's gap is 2.27 eV.", "HSE06": -1.08, "screened hybrid": -1.16, "r²SCAN+rVV10": -1.09, "rev-vdW-DF2": -0.88}, {"member": "F_As", "note": "HSE06's gap is 2.27 eV. The defect overlaps its images, so this value depends on the cell's size. In r²SCAN+rVV10 it moves by -0.14 eV from Γ to the zone's boundary. At the charge +1, r²SCAN+rVV10 has another shape or spin than HSE06, and rev-vdW-DF2 starts from that. At the charge 0 the same atoms were 0.1 eV lower as another defect, in HSE06, which isn't counted.", "HSE06": -1.3, "screened hybrid": -1.34, "r²SCAN+rVV10": -1.25, "rev-vdW-DF2": -1.13}, {"member": "Si_As", "note": "HSE06's gap is 2.27 eV.", "HSE06": -0.94, "screened hybrid": -1.01, "r²SCAN+rVV10": -0.99, "rev-vdW-DF2": -0.88}, {"member": "P_As", "note": "No such level was found in or near the gap."}, {"member": "S_As", "note": "HSE06's gap is 2.27 eV.", "HSE06": -0.28, "screened hybrid": -0.35, "r²SCAN+rVV10": -0.33, "rev-vdW-DF2": -0.25}, {"member": "Cl_As", "note": "HSE06's gap is 2.27 eV. The defect overlaps its images, so this value depends on the cell's size. In r²SCAN+rVV10 it moves by -0.15 eV from Γ to the zone's boundary. At the charge +1, r²SCAN+rVV10 has another shape or spin than HSE06, and rev-vdW-DF2 starts from that. At the charge 0 the same atoms were 0.1 eV lower as another defect, in HSE06, which isn't counted.", "HSE06": -1.27, "screened hybrid": -1.29, "r²SCAN+rVV10": -1.21, "rev-vdW-DF2": -1.11}, {"member": "Ge_As", "note": "HSE06's gap is 2.27 eV.", "HSE06": -0.97, "screened hybrid": -1.06, "r²SCAN+rVV10": -1.04, "rev-vdW-DF2": -0.93}, {"member": "Se_As", "note": "HSE06's gap is 2.27 eV.", "HSE06": -0.2, "screened hybrid": -0.27, "r²SCAN+rVV10": -0.26, "rev-vdW-DF2": -0.19}, {"member": "Br_As", "note": "HSE06's gap is 2.27 eV. The defect overlaps its images, so this value depends on the cell's size. In r²SCAN+rVV10 it moves by -0.15 eV from Γ to the zone's boundary. At the charge +1, r²SCAN+rVV10 has another shape or spin than HSE06, and rev-vdW-DF2 starts from that.", "HSE06": -1.22, "screened hybrid": -1.22, "r²SCAN+rVV10": -1.2, "rev-vdW-DF2": -1.1}, {"member": "Sn_As", "note": "HSE06's gap is 2.27 eV.", "HSE06": -0.95, "screened hybrid": -1.05, "r²SCAN+rVV10": -1.05, "rev-vdW-DF2": -0.92}, {"member": "Sb_As", "note": "No such level was found in or near the gap."}, {"member": "Te_As", "note": "HSE06's gap is 2.27 eV.", "HSE06": -0.11, "screened hybrid": -0.17, "r²SCAN+rVV10": -0.18, "rev-vdW-DF2": -0.14}, {"member": "I_As", "note": "HSE06's gap is 2.27 eV. The defect overlaps its images, so this value depends on the cell's size. In r²SCAN+rVV10 it moves by -0.15 eV from Γ to the zone's boundary. At the charge +1, r²SCAN+rVV10 has another shape or spin than HSE06, and rev-vdW-DF2 starts from that.", "HSE06": -1.13, "screened hybrid": -1.13, "r²SCAN+rVV10": -1.19, "rev-vdW-DF2": -1.09}, {"member": "Au_As", "note": "HSE06's gap is 2.27 eV. The defect overlaps its images, so this value depends on the cell's size. In r²SCAN+rVV10 it moves by -0.17 eV from Γ to the zone's boundary.", "HSE06": -1.03, "screened hybrid": -1.04, "r²SCAN+rVV10": -0.95, "rev-vdW-DF2": -0.85}], "agreement": {"margin": 0.1, "all methods": {"on_each_member's_sign": {"agree": 16, "disagree": 0}, "on_each_pair's_order": {"agree": 81, "disagree": 0, "too_close_to_tell": 39}}, "screened hybrid against HSE06": {"on_each_member's_sign": {"agree": 16, "disagree": 0}, "on_each_pair's_order": {"agree": 86, "disagree": 0, "too_close_to_tell": 34}, "mean_difference": -0.0463, "mean_absolute_difference_as_percent_of_the_mean_size": 4.9, "mean_absolute_difference_in_changes_between_members_as_percent_of_their_mean_size": 9.2}, "r²SCAN+rVV10 against HSE06": {"on_each_member's_sign": {"agree": 16, "disagree": 0}, "on_each_pair's_order": {"agree": 86, "disagree": 0, "too_close_to_tell": 34}, "mean_difference": -0.00375, "mean_absolute_difference_as_percent_of_the_mean_size": 5.8, "mean_absolute_difference_in_changes_between_members_as_percent_of_their_mean_size": 17.0}, "rev-vdW-DF2 against HSE06": {"on_each_member's_sign": {"agree": 15, "disagree": 0}, "on_each_pair's_order": {"agree": 71, "disagree": 0, "too_close_to_tell": 34}, "mean_difference": 0.109, "mean_absolute_difference_as_percent_of_the_mean_size": 12.4, "mean_absolute_difference_in_changes_between_members_as_percent_of_their_mean_size": 25.7}}}, {"quantity": "the (0/-1) level, in eV above the middle of each method's own gap", "methods_and_checks": ["Plane-wave DFT, of single defects or pairs in free-standing monolayers, in cells of 72 to 252 sites at Γ, with no spin–orbit coupling. Each charge's lowest shape and spin was searched for, and charged cells are corrected to a lone defect. HSE06, r²SCAN+rVV10 and rev-vdW-DF2 are relaxed on their own lattices. The screened hybrid, whose exact exchange follows the sheet's screening, is a single point on HSE06's structure. X_Y is X on a site of Y, v a vacancy, ad an adatom and i an interstitial. The levels missed their lab check, by about 15% of the gap against 12 that were measured on substrates, and ordered those no better than chance. HSE06's type of doping was right in 24 of 26 cases. No formation energy was checked against a measurement."], "members": [{"member": "v_As", "note": "HSE06's gap is 2.27 eV.", "HSE06": 0.58, "screened hybrid": 0.52, "r²SCAN+rVV10": 0.57, "rev-vdW-DF2": 0.65}, {"member": "H_As", "note": "HSE06's gap is 2.27 eV.", "HSE06": 0.67, "screened hybrid": 0.62, "r²SCAN+rVV10": 0.65, "rev-vdW-DF2": 0.69}, {"member": "B_As", "note": "HSE06's gap is 2.27 eV.", "HSE06": 1.15, "screened hybrid": 1.11, "r²SCAN+rVV10": 1.02, "rev-vdW-DF2": 0.93}, {"member": "C_As", "note": "HSE06's gap is 2.27 eV.", "HSE06": 0.84, "screened hybrid": 0.86, "r²SCAN+rVV10": 0.77, "rev-vdW-DF2": 0.59}, {"member": "N_As", "note": "HSE06's gap is 2.27 eV. The defect overlaps its images, so this value depends on the cell's size. In r²SCAN+rVV10 it moves by +0.22 eV from Γ to the zone's boundary.", "HSE06": 1.27, "screened hybrid": 1.25, "r²SCAN+rVV10": 1.13}, {"member": "O_As", "note": "HSE06's gap is 2.27 eV.", "HSE06": 0.65, "screened hybrid": 0.66, "r²SCAN+rVV10": 0.58, "rev-vdW-DF2": 0.47}, {"member": "F_As", "note": "HSE06's gap is 2.27 eV. At the charge 0 the same atoms were 0.1 eV lower as another defect, in HSE06, which isn't counted.", "HSE06": 0.66, "screened hybrid": 0.61, "r²SCAN+rVV10": 0.63, "rev-vdW-DF2": 0.68}, {"member": "Si_As", "note": "HSE06's gap is 2.27 eV.", "HSE06": 0.55, "screened hybrid": 0.58, "r²SCAN+rVV10": 0.54, "rev-vdW-DF2": 0.4}, {"member": "P_As", "note": "No such level was found in or near the gap."}, {"member": "S_As", "note": "HSE06's gap is 2.27 eV.", "HSE06": 0.73, "screened hybrid": 0.76, "r²SCAN+rVV10": 0.7, "rev-vdW-DF2": 0.58}, {"member": "Cl_As", "note": "HSE06's gap is 2.27 eV. At the charge 0 the same atoms were 0.1 eV lower as another defect, in HSE06, which isn't counted.", "HSE06": 0.69, "screened hybrid": 0.63, "r²SCAN+rVV10": 0.64, "rev-vdW-DF2": 0.69}, {"member": "Ge_As", "note": "HSE06's gap is 2.27 eV.", "HSE06": 0.27, "screened hybrid": 0.27, "r²SCAN+rVV10": 0.23, "rev-vdW-DF2": 0.13}, {"member": "Se_As", "note": "HSE06's gap is 2.27 eV.", "HSE06": 0.75, "screened hybrid": 0.78, "r²SCAN+rVV10": 0.72, "rev-vdW-DF2": 0.6}, {"member": "Br_As", "note": "HSE06's gap is 2.27 eV.", "HSE06": 0.69, "screened hybrid": 0.63, "r²SCAN+rVV10": 0.65, "rev-vdW-DF2": 0.7}, {"member": "Sn_As", "note": "HSE06's gap is 2.27 eV.", "HSE06": 0.12, "screened hybrid": 0.1, "r²SCAN+rVV10": 0.07, "rev-vdW-DF2": -0.01}, {"member": "Sb_As", "note": "No such level was found in or near the gap."}, {"member": "Te_As", "note": "HSE06's gap is 2.27 eV.", "HSE06": 0.77, "screened hybrid": 0.81, "r²SCAN+rVV10": 0.75, "rev-vdW-DF2": 0.62}, {"member": "I_As", "note": "HSE06's gap is 2.27 eV.", "HSE06": 0.69, "screened hybrid": 0.63, "r²SCAN+rVV10": 0.65, "rev-vdW-DF2": 0.7}, {"member": "Au_As", "note": "HSE06's gap is 2.27 eV. The defect overlaps its images, so this value depends on the cell's size. In r²SCAN+rVV10 it moves by -0.15 eV from Γ to the zone's boundary.", "HSE06": 0.4, "screened hybrid": 0.38, "r²SCAN+rVV10": 0.46, "rev-vdW-DF2": 0.54}], "agreement": {"margin": 0.1, "all methods": {"on_each_member's_sign": {"agree": 16, "disagree": 0, "too_close_to_tell": 1}, "on_each_pair's_order": {"agree": 70, "disagree": 8, "too_close_to_tell": 58}}, "screened hybrid against HSE06": {"on_each_member's_sign": {"agree": 16, "disagree": 0, "too_close_to_tell": 1}, "on_each_pair's_order": {"agree": 89, "disagree": 0, "too_close_to_tell": 47}, "mean_difference": -0.0165, "mean_absolute_difference_as_percent_of_the_mean_size": 5.2, "mean_absolute_difference_in_changes_between_members_as_percent_of_their_mean_size": 14.7}, "r²SCAN+rVV10 against HSE06": {"on_each_member's_sign": {"agree": 16, "disagree": 0, "too_close_to_tell": 1}, "on_each_pair's_order": {"agree": 88, "disagree": 0, "too_close_to_tell": 48}, "mean_difference": -0.0424, "mean_absolute_difference_as_percent_of_the_mean_size": 7.3, "mean_absolute_difference_in_changes_between_members_as_percent_of_their_mean_size": 16.2}, "rev-vdW-DF2 against HSE06": {"on_each_member's_sign": {"agree": 15, "disagree": 0, "too_close_to_tell": 1}, "on_each_pair's_order": {"agree": 59, "disagree": 3, "too_close_to_tell": 58}, "mean_difference": -0.0781, "mean_absolute_difference_as_percent_of_the_mean_size": 17.5, "mean_absolute_difference_in_changes_between_members_as_percent_of_their_mean_size": 52.3}}}]}